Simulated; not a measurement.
{"formula": "CsK2AlAs2", "space_group": "Ibam", "property": "refractive index and optical absorption", "method": {"name": "r²SCAN+rVV10 by independent particles, moved to HSE06's gap, without excitons, local fields, phonons or spin–orbit coupling", "program": "dft", "known_error": "In our tests on 54 crystals with direct gaps over 1.2 eV, it missed the refractive index measured below the gap by 3% on average, while Abbe numbers were about a quarter too high, and absorption near the edge was often only half the measured."}, "notes": ["The onsets share the error of HSE06's gap. In our tests on 150 semiconductors to which it gave 1 to 4 eV, HSE06 missed the measured gap by 0.3 eV on average, and was up to about 1 eV too narrow in ionic ones."], "caution": "Some of these results are doubtful; see the notes after them.", "values": {"refractive_index_at_long_wavelengths": 2.54, "electronic_permittivity": 6.44, "refractive_index_at_589_nm": 3.0, "refractive_index_at_589_nm_by_polarisation": {"along a": 3.09, "along b": 2.96, "along c": 2.97}, "birefringence_at_long_wavelengths": 0.127, "birefringence_at_589_nm": 0.135, "abbe_number": null, "onset_of_direct_absorption_at_1_per_μm_eV": 1.52, "onset_above_band_gap_eV": 0.38, "onset_of_direct_absorption_at_10_per_μm_eV": 2.16, "direct_absorption_at_589_nm_per_μm": 8.6, "efficiency_of_an_ideal_solar_cell_0.5_μm_thick_by_direct_absorption_percent": 21.9}, "structure": {"cell": {"a": 8.656, "b": 13.596, "c": 6.793}, "sites": [["Cs", "4a", 0, 0, 0.25], ["K", "8j", 0.1846, 0.3179, 0], ["Al", "4b", 0.5, 0, 0.25], ["As", "8j", 0.1635, 0.5926, 0]], "relaxed_in": "r²SCAN+rVV10", "starting_structure": "a calculated one from the Alexandria database"}, "ground_state": {"method": "r²SCAN+rVV10", "program": "dft", "energy_above_hull_meV_per_atom": 52, "magnetic_order": "none"}, "notes_on_the_results": {"notes": ["Every transition is moved up by 0.34 eV, which makes the least direct gap 1.14 eV, as in HSE06. That is also its band gap.", "The transition across r²SCAN+rVV10's least direct gap, at Γ, is forbidden or nearly so: its Kane energy 2|p|²/m is under 0.01 eV. The first transition at that point whose mean Kane energy is 1 eV or more lies 0.35 eV higher.", "Direct absorption that is under 1 per μm, but can still matter in a thick piece, begins at the least direct gap of 1.14 eV.", "Some polarisation reaches 1 per μm at 1.48 eV, and at 1.71 eV all of them do, a spread of 0.22 eV. By axis, it is first reached at 1.52 eV along a, 1.48 eV along b and 1.71 eV along c.", "Up to 8 eV, the mean ε₂, smoothed by 0.1 eV, has peaks of 6.6 at 3.0 eV and 10 at 4.4 eV.", "Light of 589 nm lies above the direct gap, so the index there is the real part of a complex one, which we haven't tested and which can change fast with the wavelength. The mean index rises by 0.0762 from 656 to 486 nm, for an Abbe number of 26.3, which doesn't count, since the crystal absorbs at or near those wavelengths.", "Sunlight (AM1.5G) offers 42.8 mA/cm² above the band gap of 1.14 eV, of which a film 500 nm thick on a mirror, with no reflection at its front, absorbs 28.4. With only the radiative loss of a perfect absorber with that gap, a film's efficiency would be 21.9%.", "The remaining notes are on the crystal's structure and ground state.", "At its size, the gap in r²SCAN+rVV10 is typically 20 to 40% too narrow, by our tests, and can be under half the real one."]}, "run_times": {"this_property": ["HSE06 single point with band energies (12 atoms, 48 k-points, bands at 3 k-points): 31 s on 16 vCPUs (Intel Xeon).", "r²SCAN+rVV10 single point with independent-particle optics (12 atoms, 96 k-points, 48-point k-mesh for the optics, 129 bands, k·p interpolation between the k-points): 1.9 min on 4 vCPUs (Intel Xeon).", "r²SCAN+rVV10 single point with independent-particle optics (12 atoms, 96 k-points, 1 k-point for the optics, 21 empty bands): 62 s on 4 vCPUs (Intel Xeon).", "Together these used 20 vCPU-minutes."]}}